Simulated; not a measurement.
{"formula": "YHf4N6", "space_group": "Cmcm", "property": "orbital make-up of the electronic states", "method": {"name": "r²SCAN, with Löwdin's projections of the states", "program": "our DFT code", "known_error": "In our tests on 61 crystals, our DFT code and VASP agreed within 0.05 eV on a centre and 1 point on a share nine times in ten, but another choice of orbitals often changes a share by 10 to 60% of itself, and typically moves a centre by 0.1 eV, or by 0.3 for an early metal's d and 0.7 for a metal's p."}, "notes": ["Our DFT code projects the states on free atoms' orbitals, made orthogonal by Löwdin's method, and our own script averages over energy, so counts and shares are approximate.", "A shell's centre is the mean energy of the middle 80% of its filled states, over all its element's atoms, and its marks are the means around their 10% and 90% points. Its count includes its share of the bonds, so a formally empty shell has one too.", "What a shell has below the lowest energy that is counted, as in the 2s bands of N, O and F, is left out, so its count can be short.", "Energies are from the Fermi level, and states are counted down to −12 eV. A shell may have gaps between its marks, so its centre is a mean and needn't be a level. Weight in a distant band can pull a mark far out, and the centre too.", "Densities of states are of both spins, and are converged to about 5%, except beside narrow peaks and in dips. Those at the Fermi level are averaged over about 0.1 eV, so beside a steep edge they take in its tail.", "The rest of the states lies in shells that aren't named, such as most elements' outer s, or in no orbital, as between the atoms. Most metals' empty p shells aren't projected on, so their neighbours' counts and shares take in part of that weight.", "The d shell of Y is wide enough to take in part of the neighbours' states, so its weight in the filled states and at the Fermi level can be too high.", "These states are calculated without spin–orbit coupling, which would split Hf 5d."], "values": {"filled_shells": {"Y 4d": {"electrons_per_atom": 1.4, "centre_eV": -4.6, "lower_mark_eV": -6.2, "upper_mark_eV": -2.8}, "Hf 5d": {"electrons_per_atom": 2.1, "centre_eV": -5.19, "lower_mark_eV": -7.0, "upper_mark_eV": -2.4}, "N 2p": {"electrons_per_atom": 4.2, "centre_eV": -4.78, "lower_mark_eV": -6.7, "upper_mark_eV": -3.1}}, "states_at_the_fermi_level_per_eV_per_atom": 0.095, "mean_states_per_eV_per_atom_in_ranges_from_the_fermi_level": {"−1.5 to 0 eV": 0.053, "−0.3 to 0 eV": 0.083, "0 to 0.3 eV": 0.13, "0 to 1.5 eV": 0.26}, "shares_at_the_fermi_level_percent": {"Hf 5d": 71, "N 2p": 17, "Y 4d": 8, "the rest": 3}, "states_at_the_fermi_level_per_eV_per_atom_of_its_element": {"Y 4d": 0.089, "Hf 5d": 0.19, "N 2p": 0.029}}, "structure": {"cell": {"a": 3.169, "b": 10.584, "c": 16.274}, "sites": [["Y", "4c", 0, 0.148, 0.25], ["Hf", "8f", 0, 0.1067, 0.638], ["Hf", "8f", 0, 0.3694, 0.548], ["N", "4a", 0, 0, 0], ["N", "4c", 0, 0.8088, 0.25], ["N", "8f", 0, 0.2709, 0.0815], ["N", "8f", 0, 0.466, 0.6588]], "relaxed_in": "r²SCAN", "starting_structure": "a calculated one from the Alexandria database"}, "ground_state": {"method": "r²SCAN", "program": "our DFT code", "energy_above_hull_meV_per_atom": 0, "magnetic_order": "none"}, "notes_on_the_results": {"notes": ["Within 1.5 eV of the Fermi level the density of states, per eV and atom and averaged over about 0.1 eV, is highest (0.37) at the upper end of that range. Within 1.5 eV of the Fermi level it is lowest (0.033) at the lower end of that range."]}, "run_times": {"this_property": ["Our DFT code, r²SCAN single point with density of states (22 atoms, 432 k-points, 1,936-point k-mesh for the density of states): 4.1 min on 16 vCPUs (Intel Xeon)."]}}